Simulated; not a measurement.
{"molecule": "Ru(OMe)", "what": "How methoxoruthenium ionises, takes up an electron and breaks into ions, in the gas", "formula": "CH3ORu", "ligands": {"OMe": "methoxo"}, "about": "Each species is calculated as one molecule in vacuum, in its lowest form found. Molecules are chosen to fill series, and some have never been made.", "series": ["The ions of M(OMe), in the gas", "The ions of RuX, in the gas", "The ions of Ru(OMe)ₙ, in the gas", "Ions by the loss of OMe from M(OMe), in the gas", "Ions by the loss of X from RuX, in the gas", "Ions by the loss of OMe from Ru(OMe)ₙ, in the gas"], "method": {"program": "PySCF 2.15.1, with density fitting. Our own code converges most of its orbitals, by direct minimisation, moves the atoms, and does some of its sums in a faster order.", "structures": "Relaxed in ωB97X-D3(BJ) and def2-TZVP (def2-SVP on C and H past 12 atoms), with core potentials beyond Kr, and with diffuse s and p functions for an anion. Differences of its forces gave the harmonic vibrations. Hirshfeld's charges and spins rest on spherical, spin-restricted Hartree–Fock atoms in their ground configurations, with fractional fillings.", "search": "A neutral's shapes, conformers and spins were searched with the learned potential OrbMol-v2, and then with DFT. Each ion was relaxed in its likely spins, first in def2-SVP, from the neutral's structure, from forms that the potential proposed and, with up to 8 atoms, from stretched and bent ones. It's the lowest form that any start reached, even if its bonds changed. Other isomers weren't searched for, and may lie lower.", "energies": "Differences of single points on those structures, with all electrons and scalar relativity (X2C), in x2c-TZVPPall with diffuse s, p and d functions (on H, x2c-TZVPall with a diffuse s). Each electronic state is the lowest found in ωB97X-D3(BJ), and the other methods start from it. Open shells are unrestricted, and so is a singlet where that was found to lower it. The main method is ωB97M-V, whose VV10 term is added after convergence, and B2GP-PLYP is a double hybrid. Each species has the spin that is lowest in ωB97M-V, unless all three other functionals put another lower. PBE0, and r²SCAN more so, tend to spread a hole or an extra electron too widely, which makes such ions too stable. An anion counts only if it holds its electron, in ωB97M-V and at its own structure, since the energy of one that doesn't depends on the basis.", "CCSD(T)": "On BHandHLYP's determinant of the same state, in x2c-QZVPPall with diffuse s to f functions (on H, x2c-TZVPPall with diffuse s and p). The empty orbitals are cut to the natural ones with fillings over about 10⁻⁴, and MP2 adds the rest. The valence is correlated, with the outer core of groups 1 to 12 and the filled d shell of groups 13 and 14. It isn't extrapolated to a complete basis.", "shared_terms": "Every method's value includes the same spin–orbit shift, from two-component X2C with Boettger's screening, in a split-valence basis, with 30% exact and 70% non-collinear Slater exchange, whose spin part is scaled where a transition metal's spin would otherwise change. In tests that scaling itself lowered a state by up to 0.14 eV (2% of an ionisation energy), and which states had it isn't recorded. The shift can also miss much of a degenerate level's lowering, which matters most in small radicals of heavy metals. Adiabatic values and thresholds are for 0 K, with the same unscaled zero-point energies. Vertical ones have none. An affinity is positive where the anion lies below the neutral.", "neutrals_whose_search_was_refined_in_PBE0-D3(BJ)_in_dft": ["OCH3"]}, "checks_against_measurements": ["On 24 measured vertical ionisation energies of transition metals' compounds (d⁰ and d¹⁰ halides and oxides, metallocenes and two carbonyls), ωB97M-V is off by a mean of 0.22 eV (2.3%), which passes the limit of 5% that was set beforehand, as do its trends. It had no case like this one, so this counts as unchecked.", "On 23 measured adiabatic ionisation energies of transition metals' compounds (small oxides, carbonyls, Cp compounds and three monofluorides), ωB97M-V is off by a mean of 0.22 eV (2.9%), which passes the limit of 5% that was set beforehand, as do its trends. It had no case like this one, so this counts as unchecked.", "On 36 measured adiabatic electron affinities of transition metals' compounds (mostly oxides and carbonyls, with only two halides), ωB97M-V is off by a mean of 0.20 eV (9.8%), which passes the limit of 12% that was set beforehand, as do its trends. It had no case like this one, so this counts as unchecked.", "On 14 measured vertical detachment energies (two thirds of them of metal halides' closed-shell anions), ωB97M-V is off by a mean of 0.13 eV (2.7%), but that is too few to judge. It gave no value for 1 more. Its mean signed error is -2.0%, and its largest is 0.22 eV. Its differences between related molecules are 17% off, and 5 of the 5 that are clearly not zero have the right sign. The other methods' mean errors are PBE0-D3(BJ) 11.1% on 14, r²SCAN-D4 15.0% on 14, B2GP-PLYP-D3(BJ) 5.4% on 14, CCSD(T) 1.2% on 14.", "On 16 measured thresholds of dissociative ionisation (of halomethanes, three hydrides and three carbonyls), ωB97M-V is off by a mean of 0.25 eV (2.1%), which passes the limit of 3% that was set beforehand, as do its trends. It had no case like this one, so this counts as unchecked.", "Vertical affinities and the other thresholds have no check of their own."], "check_of_the_search": "120 of these molecules, of up to 25 atoms, were drawn at random and calculated again from other starts, with twice the search. Of 63 main-group ones, 59 kept their ionisation energies and adiabatic affinity within 0.05 eV (about 0.5% of an ionisation energy), and in 1 a value changed by over 0.2 eV or only one search found the ion. Of 57 with a transition metal, 54 kept their ionisation energies and adiabatic affinity within 0.05 eV (about 0.5% of an ionisation energy), and in none a value changed by over 0.2 eV or only one search found the ion.", "check_in_a_second_code": "Psi4 1.11 repeated ωB97M-V's single points for 56 small molecules drawn at random, from its own first guess and with no search for the electronic state. Of 99 adiabatic ionisation energies and affinities, 88 agree within 0.02 eV (about 0.2% of an ionisation energy, or 1% of an affinity), and 9 differ by over 0.1 eV. In 8 of those Psi4's total energies are the higher, as they would be if it stopped in a higher state. The median difference is 0.3 meV. ", "doubts": ["One determinant may give only part of the spin–orbit lowering of the free Ru, so thresholds that produce it may be too high.", "One determinant may give only part of the spin–orbit lowering of the free Ru⁺, so thresholds that produce it may be too high.", "One determinant may give only part of the spin–orbit lowering of the free Ru⁻, so thresholds that produce it may be too high.", "Some of these results are doubtful; see the notes after them."], "ionisation": {"vertical_ionisation_energy": {"eV": {"ωB97M-V": 7.49, "PBE0-D3(BJ)": 7.38, "r²SCAN-D4": 7.34, "B2GP-PLYP-D3(BJ)": 7.38, "CCSD(T)": 7.39}, "agreement": "They agree on its sign, and span 0.15 eV (2% of ωB97M-V's).", "of_which_eV": {"spin–orbit": 0.11}}, "adiabatic_ionisation_energy": {"eV": {"ωB97M-V": 7.31, "PBE0-D3(BJ)": 7.23, "r²SCAN-D4": 7.25, "B2GP-PLYP-D3(BJ)": 7.21, "CCSD(T)": 7.26}, "agreement": "They agree on its sign, and span 0.10 eV (1% of ωB97M-V's).", "of_which_eV": {"zero-point": 0.0, "spin–orbit": 0.11}}, "the_ion's_relaxation_from_the_neutral's_structure_in_ωB97M-V_eV": -0.18, "the_orbital_that_is_emptied_in_ωB97M-V": {"percent_on": {"Ru 4d": 88, "Ru 5s": 6}, "rms_radius_Å": 1.2, "without_that_electron_it_is_a": "quintet"}}, "attachment": {"vertical_electron_affinity": {"eV": {"ωB97M-V": 0.64, "PBE0-D3(BJ)": 0.7, "r²SCAN-D4": 0.82, "B2GP-PLYP-D3(BJ)": 0.78, "CCSD(T)": 1.02}, "agreement": "They agree on its sign, and span 0.38 eV (59% of ωB97M-V's).", "of_which_eV": {"spin–orbit": -0.1}}, "adiabatic_electron_affinity": {"eV": {"ωB97M-V": 0.83, "PBE0-D3(BJ)": 0.88, "r²SCAN-D4": 0.99, "B2GP-PLYP-D3(BJ)": 0.95, "CCSD(T)": 1.18}, "agreement": "They agree on its sign, and span 0.35 eV (42% of ωB97M-V's).", "of_which_eV": {"zero-point": 0.03, "spin–orbit": -0.1}}, "anion's_vertical_detachment_energy": {"eV": {"ωB97M-V": 0.91, "PBE0-D3(BJ)": 1.01, "r²SCAN-D4": 1.16, "B2GP-PLYP-D3(BJ)": 1.09, "CCSD(T)": 1.31}, "agreement": "They agree on its sign, and span 0.40 eV (44% of ωB97M-V's).", "of_which_eV": {"spin–orbit": -0.11}}, "the_ion's_relaxation_from_the_neutral's_structure_in_ωB97M-V_eV": -0.17, "the_extra_electron's_orbital_in_the_relaxed_anion_in_ωB97M-V": {"percent_on": {"Ru 5s": 64, "Ru 4d": 10, "O 2p": 6, "beyond the free atoms' filled and partly filled shells": 16}, "rms_radius_Å": 2.2, "without_that_electron_it_is_a": "quartet"}}, "breaking": {"a_threshold_is": "The least energy that an electron has to bring, for two parts at rest in their lowest forms. An ion can appear later than that, since no barrier or rate of breaking is calculated, and attachment happens only at the molecule's resonances, which aren't calculated either. A negative threshold means that the step gives out energy. To break a bond into neutrals or an ion pair, an electron usually has to excite the molecule first, which can take several eV more than the energy given. Only the breaks that are listed were calculated, and another, such as one within a ligand or the loss of H2 or HX, may need less.", "breaks": [{"parts": [{"species": "Ru", "name": "ruthenium atom", "spins": {"Ru": "quintet", "Ru⁺": "quartet", "Ru⁻": "quartet"}, "in_ωB97M-V_eV": {"adiabatic ionisation energy": 6.88, "adiabatic electron affinity": 0.95}}, {"species": "OCH3", "name": "methoxy radical", "spins": {"OCH3": "doublet", "OCH3⁺": "singlet", "OCH3⁻": "singlet"}, "in_ωB97M-V_eV": {"adiabatic ionisation energy, to OCH3⁺ (rearranged)": 7.17, "adiabatic electron affinity": 1.46}, "notes": ["OCH3⁺ has 1 stretched or broken C–H bond (1.89 Å) and 1 new O–H contact at a bonding distance (0.98 Å).", "In the search's def2-SVP, the lowest form with the neutral's bonds is a triplet 3.5 eV higher, which may not be a minimum."]}], "thresholds": [{"bond dissociation energy at 0 K": "Ru(OMe) → Ru + OCH3", "eV": {"ωB97M-V": 2.88, "PBE0-D3(BJ)": 2.63, "r²SCAN-D4": 2.8, "B2GP-PLYP-D3(BJ)": 2.78, "CCSD(T)": 2.79}, "agreement": "They agree on its sign, and span 0.25 eV (9% of ωB97M-V's).", "of_which_eV": {"zero-point": -0.1, "spin–orbit": 0.12}}, {"dissociative ionisation": "e⁻ + Ru(OMe) → Ru⁺ + OCH3 + 2 e⁻", "eV": {"ωB97M-V": 9.76, "PBE0-D3(BJ)": 9.94, "r²SCAN-D4": 10.32, "B2GP-PLYP-D3(BJ)": 9.94, "CCSD(T)": 10.01}, "agreement": "They agree on its sign, and span 0.56 eV (6% of ωB97M-V's).", "of_which_eV": {"zero-point": -0.1, "spin–orbit": -0.03}, "dissociation_energy_of_Ru(OMe)⁺_into_these_in_ωB97M-V_eV": 2.46}, {"dissociative ionisation": "e⁻ + Ru(OMe) → Ru + OCH3⁺ (rearranged) + 2 e⁻", "eV": {"ωB97M-V": 10.06, "PBE0-D3(BJ)": 10.0, "r²SCAN-D4": 10.25, "B2GP-PLYP-D3(BJ)": 9.96, "CCSD(T)": 9.94}, "agreement": "They agree on its sign, and span 0.31 eV (3% of ωB97M-V's).", "of_which_eV": {"zero-point": 0.01, "spin–orbit": 0.12}, "dissociation_energy_of_Ru(OMe)⁺_into_these_in_ωB97M-V_eV": 2.75}, {"dissociative attachment": "e⁻ + Ru(OMe) → Ru⁻ + OCH3", "eV": {"ωB97M-V": 1.94, "PBE0-D3(BJ)": 1.86, "r²SCAN-D4": 1.97, "B2GP-PLYP-D3(BJ)": 1.92, "CCSD(T)": 1.76}, "agreement": "They agree on its sign, and span 0.21 eV (11% of ωB97M-V's).", "of_which_eV": {"zero-point": -0.1, "spin–orbit": 0.11}, "dissociation_energy_of_Ru(OMe)⁻_into_these_in_ωB97M-V_eV": 2.76}, {"dissociative attachment": "e⁻ + Ru(OMe) → Ru + OCH3⁻", "eV": {"ωB97M-V": 1.42, "PBE0-D3(BJ)": 1.26, "r²SCAN-D4": 1.42, "B2GP-PLYP-D3(BJ)": 1.28, "CCSD(T)": 1.25}, "agreement": "They agree on its sign, and span 0.17 eV (12% of ωB97M-V's).", "of_which_eV": {"zero-point": -0.13, "spin–orbit": 0.12}, "dissociation_energy_of_Ru(OMe)⁻_into_these_in_ωB97M-V_eV": 2.25}, {"ion pair": "e⁻ + Ru(OMe) → Ru⁺ + OCH3⁻ + e⁻", "eV": {"ωB97M-V": 8.3, "PBE0-D3(BJ)": 8.57, "r²SCAN-D4": 8.93, "B2GP-PLYP-D3(BJ)": 8.44, "CCSD(T)": 8.46}, "agreement": "They agree on its sign, and span 0.63 eV (8% of ωB97M-V's).", "of_which_eV": {"zero-point": -0.13, "spin–orbit": -0.03}}]}], "notes": ["In ωB97M-V the lowest dissociative ionisation here is e⁻ + Ru(OMe) → Ru⁺ + OCH3 + 2 e⁻, at 9.76 eV. Another is lower in r²SCAN-D4 and CCSD(T).", "In ωB97M-V the lowest dissociative attachment here is e⁻ + Ru(OMe) → Ru + OCH3⁻, at 1.42 eV. It's the lowest in the other methods too."]}, "structures": [{"species": "Ru(OMe)", "spin": "quartet", "⟨S²⟩_in_ωB97M-V": 3.76, "spins_relaxed": ["doublet", "quartet", "sextet"], "electronic_energies_of_other_low_spins_over_this_one_eV": {"doublet": {"ωB97M-V": 0.5, "PBE0-D3(BJ)": 0.55, "r²SCAN-D4": 0.54, "B2GP-PLYP-D3(BJ)": 0.6, "note": "This is a mixture of spins (⟨S²⟩ is 1.61 in ωB97M-V), so the pure doublet's gap may differ much."}}, "starts_relaxed": {"by the learned potential": 78, "by DFT": 15}, "in_ωB97X-D3(BJ)": {"parts": [{"part": "Ru", "count": 1, "Hirshfeld_charge_e": 0.29, "Hirshfeld_spin": 2.81}, {"part": "OMe", "count": 1, "distances_Å": {"Ru–O": 1.888}, "Hirshfeld_charge_e": -0.29, "Hirshfeld_spin": 0.19}], "zero_point_energy_eV": 1.103, "harmonic_wavenumbers_cm⁻¹": "28 186 538 1114 1163 1175 1473 1498 1498 2995 3053 3070", "atoms_Å": "Ru 0.000 0.000 0.000; C -0.651 2.536 -1.286; O -0.895 1.156 -1.195; H -1.307 2.963 -2.055; H -0.860 3.051 -0.339; H 0.388 2.750 -1.572"}}, {"species": "Ru(OMe)⁺", "spin": "quintet", "⟨S²⟩_in_ωB97M-V": 6.01, "spins_relaxed": ["singlet", "triplet", "quintet", "septet"], "electronic_energies_of_other_low_spins_over_this_one_eV": {"triplet": {"ωB97M-V": 0.16, "PBE0-D3(BJ)": 0.31, "r²SCAN-D4": 0.35, "B2GP-PLYP-D3(BJ)": 0.37}, "singlet": {"ωB97M-V": 0.5, "PBE0-D3(BJ)": 0.68, "r²SCAN-D4": 0.69, "B2GP-PLYP-D3(BJ)": 0.76, "note": "This is a mixture of spins (⟨S²⟩ is 0.96 in ωB97M-V), so the pure singlet's gap may differ much."}}, "starts_relaxed": {"by the learned potential": 36, "by DFT": 8}, "in_ωB97X-D3(BJ)": {"parts": [{"part": "Ru", "count": 1, "Hirshfeld_charge_e": 0.95, "Hirshfeld_spin": 3.37}, {"part": "OMe", "count": 1, "distances_Å": {"Ru–O": 1.8}, "Hirshfeld_charge_e": 0.05, "Hirshfeld_spin": 0.63}], "zero_point_energy_eV": 1.102, "harmonic_wavenumbers_cm⁻¹": "51i 37i 535 1120 1140 1141 1470 1476 1476 3072 3173 3173", "atoms_Å": "Ru 0.000 0.000 0.000; C -0.389 2.999 -1.122; O -0.248 1.672 -0.620; H -1.357 3.075 -1.618; H -0.333 3.690 -0.280; H 0.421 3.186 -1.829"}}, {"species": "Ru(OMe)⁻", "spin": "quintet", "⟨S²⟩_in_ωB97M-V": 6.02, "spins_relaxed": ["singlet", "triplet", "quintet"], "electronic_energies_of_other_low_spins_over_this_one_eV": {"triplet": {"ωB97M-V": 0.1, "PBE0-D3(BJ)": 0.19, "r²SCAN-D4": 0.23, "B2GP-PLYP-D3(BJ)": 0.28, "note": "This is a mixture of spins (⟨S²⟩ is 2.59 in ωB97M-V), so the pure triplet's gap may differ much."}}, "starts_relaxed": {"by the learned potential": 42, "by DFT": 9}, "in_ωB97X-D3(BJ)": {"parts": [{"part": "Ru", "count": 1, "Hirshfeld_charge_e": -0.49, "Hirshfeld_spin": 3.79}, {"part": "OMe", "count": 1, "distances_Å": {"Ru–O": 2.005}, "Hirshfeld_charge_e": -0.51, "Hirshfeld_spin": 0.21}], "zero_point_energy_eV": 1.075, "harmonic_wavenumbers_cm⁻¹": "61 130 398 1157 1172 1181 1470 1489 1496 2906 2935 2948", "atoms_Å": "Ru 0.000 0.000 0.000; C -0.775 2.663 -1.430; O -0.886 1.301 -1.243; H -1.481 3.018 -2.207; H -0.995 3.241 -0.514; H 0.236 2.968 -1.758"}}], "notes_on_the_results": {"doubts": ["ωB97M-V is 0.40 eV from CCSD(T) for the anion's vertical detachment energy (and over 0.35 eV for the adiabatic electron affinity and the vertical electron affinity), so the main value is unsure.", "The triplet of Ru(OMe)⁻ lies too close to its quintet to be sure of its spin.", "The lowest state of Ru(OMe)⁻ at the neutral's structure differs from the neutral's by more than one electron's orbital, so a spectrum's first strong band may be another's."]}, "run_times": ["search over shapes, conformers and spins, with the learned potential OrbMol-v2 (6 atoms): 26 s on 4 vCPUs (Intel Xeon).", "ωB97X-D3(BJ) relaxations of a neutral species, with its vibrations, and its single points in four functionals and with spin–orbit coupling, and its ions at that structure, its Hartree–Fock orbitals and its dipole in small fields, in PySCF, 3 runs (1 to 6 atoms): 64 to 1,032 s each on 4 vCPUs (AMD EPYC, Intel Xeon).", "CCSD(T) in a quadruple-zeta basis, in PySCF, 6 runs (6 atoms): 237 to 379 s each on 8 vCPUs (AMD EPYC, Intel Xeon).", "search over the ions' shapes, conformers and spins, with the learned potential OrbMol-v2, 2 runs (5 to 6 atoms): 33 to 34 s each on 4 vCPUs (AMD EPYC).", "ωB97X-D3(BJ) relaxations of a cation, with its vibrations, and its single points in four functionals and with spin–orbit coupling, in PySCF, 3 runs (1 to 6 atoms): 71 to 925 s each on 4 vCPUs (AMD EPYC).", "ωB97X-D3(BJ) relaxations of an anion, with its vibrations, and its single points in four functionals and with spin–orbit coupling, in PySCF, 3 runs (1 to 6 atoms): 70 to 719 s each on 4 vCPUs (AMD EPYC, Intel Xeon).", "CCSD(T) in a quadruple-zeta basis, in PySCF, 6 runs (1 to 5 atoms): 11 to 47 s each on 4 vCPUs (AMD EPYC)."]}